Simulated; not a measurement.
{"formula": "NaSrI2Br", "space_group": "P2_1/m", "property": "refractive index and optical absorption", "method": {"name": "r²SCAN with spin–orbit coupling, by independent particles, with the shift that would give HSE06's gap without the coupling, and without excitons, local fields or phonons", "program": "dft", "known_error": "In our tests it missed 15 measured gaps of compounds of Tl, Pb or Bi by 0.4 eV on average, mostly too low, and eight refractive indices were 4% too high."}, "notes": ["Each transition is smeared by 0.1 eV, which limits how well an onset is placed.", "The onsets rest on HSE06's gap, which is too narrow in such halides, and leave out excitons, which lower a real edge and so take back part of that error. In our tests on five, that gap lay from 1.5 eV under the measured edge of absorption to 0.3 above it.", "The remaining notes are on the crystal's structure and ground state.", "The gap of a halide in r²SCAN+rVV10 is typically 25 to 35% too narrow, by our tests.", "With spin–orbit coupling a gap in r²SCAN+rVV10 is usually too narrow, so it needn't be nearer the real one than the gap without."], "values": {"refractive_index_at_long_wavelengths": 1.8, "electronic_permittivity": 3.25, "refractive_index_at_589_nm": 1.85, "refractive_index_at_589_nm_by_polarisation": {"at 33° from a": 1.83, "along b": 1.85, "at 30° from c": 1.86}, "birefringence_at_long_wavelengths": 0.023, "birefringence_at_589_nm": 0.025, "abbe_number": 26, "onset_of_direct_absorption_at_1_per_μm_eV": 4.71, "onset_above_band_gap_eV": 0.19, "onset_of_direct_absorption_at_10_per_μm_eV": 5.45, "direct_absorption_at_589_nm_per_μm": 0, "efficiency_of_an_ideal_solar_cell_0.5_μm_thick_by_direct_absorption_percent": 0.0}, "structure": {"cell": {"a": 7.649, "b": 4.624, "c": 11.023, "beta": 86.58}, "sites": [["Na", "2e", 0.2306, 0.25, 0.0105], ["Sr", "2e", 0.609, 0.25, 0.6555], ["I", "2e", 0.5754, 0.25, 0.1639], ["I", "2e", 0.9331, 0.25, 0.8277], ["Br", "2e", 0.2781, 0.25, 0.5092]], "relaxed_in": "r²SCAN+rVV10", "starting_structure": "a calculated one from the Alexandria database"}, "ground_state": {"method": "r²SCAN+rVV10", "program": "dft", "energy_above_hull_meV_per_atom": 62, "magnetic_order": "none"}, "notes_on_the_results": {"notes": ["Every transition is moved up by 0.38 eV, which without the coupling would make the least direct gap 4.80 eV, as in HSE06. The coupling narrows r²SCAN's least direct gap by 0.29 eV, to 4.14 eV, which the shift makes 4.51 eV. It narrows r²SCAN's band gap by 0.29 eV, and the same change turns the 4.80 eV in HSE06 into 4.51 eV.", "Some polarisation reaches 1 per μm at 4.66 eV, and at 4.89 eV all of them do, a spread of 0.23 eV. The first polarisation lies at 19° from a and the last at 8° from c, 82° apart.", "Up to 12 eV, the mean ε₂, smoothed by 0.1 eV, has a peak of 5.4 at 7.7 eV.", "Without the coupling, by the same functional and shift, absorption would reach 1 per μm at 4.95 eV, which is 0.15 eV above its band gap of 4.80 eV; the spread between polarisations would be 0.37 eV; the index at 589 nm would be 1.84; the Abbe number would be 26.7; a film's efficiency would be 0.0%."]}, "run_times": {"this_property": ["r²SCAN single point, 2 runs (10 atoms): 13 s (24 k-points) and 31 s (108 k-points) on 4 vCPUs (Intel Xeon).", "r²SCAN single point with band energies (10 atoms, 24 k-points, bands at 68 k-points): 12 s on 16 vCPUs (Intel Xeon).", "r²SCAN single point with band energies (10 atoms, 24 k-points, bands at 5 k-points): 15 s on 4 vCPUs (Intel Xeon).", "HSE06 single point with band energies (10 atoms, 18 k-points, bands at 6 k-points): 19 s on 16 vCPUs (Intel Xeon).", "r²SCAN+SOC single point with band energies (10 atoms, 24 k-points, with a search for the band edges over many further k-points): 22 s on 16 vCPUs (Intel Xeon).", "r²SCAN+SOC single point with independent-particle optics (10 atoms, 96 k-points, 768-point k-mesh for the optics, 272 bands): 12 min on 16 vCPUs (Intel Xeon).", "r²SCAN single point with independent-particle optics (10 atoms, 96 k-points, 768-point k-mesh for the optics, 136 bands): 54 s on 16 vCPUs (Intel Xeon).", "r²SCAN single point with independent-particle optics (10 atoms, 48 k-points, 24-point k-mesh for the optics, 136 bands, k·p interpolation between the k-points): 2.1 min on 4 vCPUs (Intel Xeon).", "Together these used 3.8 vCPU-hours."]}}